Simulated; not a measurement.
{"formula": "Ta4Nb2Ge3C3", "space_group": "C2/c", "property": "electric field gradients and quadrupole couplings", "method": {"name": "r²SCAN", "program": "dft", "known_error": "In our tests on 74 crystals, 83 quadrupole couplings of various elements lay typically 10% from the measured ones, and within 25% four times in five, though small ones can be far off."}, "notes": ["The gradients are for atoms at rest. Vzz is the tensor's principal value of largest size. A coupling is the size of eQVzz/h, for the isotope's tabulated quadrupole moment Q (Stone, IAEA, INDC(NDS)-0833, 2021). A site's number counts its element's sites in the structure's order.", "Spin–orbit coupling is left out, which can move the gradients at and beside Ta. In our tests it moved some heavy elements' by next to nothing, and Bi's in Bi₂Se₃ by over half."], "caution": "Some of these results are doubtful; see the notes after them.", "values": {"sites": {"Ta1": {"Vzz_1e21_V_per_m2": -1.51, "asymmetry": 0.18, "isotope": "181Ta", "quadrupole_coupling_size_MHz": 116, "highest_NQR_line_MHz": 24.7}, "Ta2": {"Vzz_1e21_V_per_m2": -1.53, "asymmetry": 0.25, "isotope": "181Ta", "quadrupole_coupling_size_MHz": 117, "highest_NQR_line_MHz": 24.9}, "Nb": {"Vzz_1e21_V_per_m2": -0.75, "asymmetry": 0.39, "Vzz_axis": "at 24° to its shortest bond (to C)", "isotope": "93Nb", "quadrupole_coupling_size_MHz": 5.83, "highest_NQR_line_MHz": 0.96}, "Ge1": {"Vzz_1e21_V_per_m2": -12.1, "asymmetry": 0.0, "isotope": "73Ge", "quadrupole_coupling_size_MHz": 57.4, "highest_NQR_line_MHz": 9.57}, "Ge2": {"Vzz_1e21_V_per_m2": -11.9, "asymmetry": 0.0, "isotope": "73Ge", "quadrupole_coupling_size_MHz": 56.3, "highest_NQR_line_MHz": 9.38}, "C1": {"Vzz_1e21_V_per_m2": 0.24, "asymmetry": 0.28}, "C2": {"Vzz_1e21_V_per_m2": -0.11, "asymmetry": 0.12}}}, "structure": {"cell": {"a": 9.774, "b": 5.642, "c": 12.796, "beta": 104.75}, "sites": [["Ta", "8f", 0.1143, 0.0857, 0.0929], ["Ta", "8f", 0.2202, 0.0823, 0.4071], ["Nb", "8f", 0.0507, 0.4177, 0.9056], ["Ge", "4e", 0, 0.9185, 0.25], ["Ge", "8f", 0.1677, 0.4157, 0.2504], ["C", "4c", 0.25, 0.25, 0], ["C", "8f", 0.0848, 0.2457, 0.5]], "relaxed_in": "r²SCAN", "starting_structure": "a calculated one from the Open Quantum Materials Database"}, "ground_state": {"method": "r²SCAN", "program": "dft", "energy_above_hull_meV_per_atom": 22, "magnetic_order": "none"}, "notes_on_the_results": {"notes": ["At Nb, a coarser mesh of k-points changes the gradient by 6%.", "By Löwdin's projections, Nb's d orbitals hold 4.21 electrons, and dxy + dx²−y² − (dxz + dyz)/2 − dz² is −0.04, with z along the axis of Vzz. These counts move charge from anions to cations, so they compare only between sites with like neighbours, and to about 0.03 electron. A positive imbalance makes Vzz more positive, but uneven p orbitals, which aren't counted, often outweigh it.", "At Ta1, Ta2, Ge1, Ge2, C1 and C2, a coarser mesh of k-points may change the gradient by up to a quarter, or by 0.04 × 10²¹ V/m² where it is small."]}, "run_times": {"this_property": ["r²SCAN single point with electric field gradients, 2 runs (24 atoms): 31 s (288 k-points) and 82 s (605 k-points) on 16 vCPUs (Intel Xeon).", "r²SCAN single point (24 atoms, 288 k-points): 21 s on 16 vCPUs (AMD EPYC).", "Together these used 36 vCPU-minutes."]}}